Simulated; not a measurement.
{"formula": "Mg2Co3Cu", "space_group": "R-3m", "property": "electric field gradients and quadrupole couplings", "method": {"name": "r²SCAN", "program": "dft", "known_error": "In our tests on 74 crystals, none a known magnet or with a U, 83 quadrupole couplings lay typically 10% from the measured ones, but small ones can be far off, and in four salts with nearly degenerate d orbitals Fe's Mössbauer splittings were mostly 1.6 to 3 times too large."}, "notes": ["The gradients are for atoms at rest. Vzz is the tensor's principal value of largest size. A coupling is the size of eQVzz/h, for the isotope's tabulated quadrupole moment Q (Stone, IAEA, INDC(NDS)-0833, 2021).", "The gradients are those of the magnetic state, whose order, uneven filling of the orbitals or slight distortion can give a site a gradient or an asymmetry that the structure's symmetry forbids. Where it makes a site's atoms differ, the largest is given. An NQR line leaves out the hyperfine field of that order, which would split it.", "The remaining notes are on the crystal's structure and ground state.", "r²SCAN puts the magnetic metals Cr, Fe and Co too low in energy beside many of their compounds, so one that has been made can seem unstable, most of all where that element is among its competing phases.", "r²SCAN can give a metal moments that are too large, or that the real one lacks, and can choose the wrong order."], "caution": "Some of these results are doubtful; see the notes after them.", "values": {"sites": {"Mg": {"Vzz_1e21_V_per_m2": -0.27, "asymmetry": 0.0, "isotope": "25Mg", "quadrupole_coupling_size_MHz": 1.28, "highest_NQR_line_MHz": 0.384}, "Co": {"Vzz_1e21_V_per_m2": -3.96, "asymmetry": 0.78, "isotope": "59Co", "quadrupole_coupling_size_MHz": 40.2, "highest_NQR_line_MHz": 8.05}, "Cu": {"Vzz_1e21_V_per_m2": -7.06, "asymmetry": 0.0, "Vzz_axis": "along c", "isotope": "63Cu", "quadrupole_coupling_size_MHz": 37.5, "highest_NQR_line_MHz": 18.8}}}, "structure": {"cell": {"a": 4.754, "c": 12.382}, "sites": [["Mg", "6c", 0, 0, 0.3762], ["Co", "9d", 0.5, 0, 0.5], ["Cu", "3a", 0, 0, 0]], "relaxed_in": "r²SCAN", "starting_structure": "a calculated one from the Alexandria database"}, "ground_state": {"method": "r²SCAN", "program": "dft", "energy_above_hull_meV_per_atom": 71, "magnetic_order": "ferromagnetic", "kind_of_order_is_decided_in_this_method": false}, "notes_on_the_results": {"notes": ["By Löwdin's projections, Cu's d orbitals hold 9.78 electrons, and dxy + dx²−y² − (dxz + dyz)/2 − dz² is +0.05, with z along the axis of Vzz. These counts move charge from anions to cations, so they compare only between sites with like neighbours, and to about 0.03 electron. A positive imbalance makes Vzz more positive, but uneven p orbitals, which aren't counted, often outweigh it.", "At Mg and Co, a coarser mesh of k-points may change the gradient by up to a quarter, or by 0.04 × 10²¹ V/m² where it is small.", "The remaining notes are on the crystal's structure and ground state.", "The magnetic order is undecided, since the lowest states are too close to rank with confidence."]}, "run_times": {"this_property": ["r²SCAN single point with electric field gradients, 2 runs (6 atoms, spin-polarised): 36 s (2,646 k-points) and 75 s (17×17×17 k-mesh) on 16 vCPUs (AMD EPYC).", "r²SCAN single point (6 atoms, 1,296 k-points, spin-polarised): 99 s on 4 vCPUs (AMD EPYC).", "Together these used 36 vCPU-minutes."]}}